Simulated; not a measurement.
{"material": "amorphous Si₇₁P₁₈Ca₁₁ oxide", "nominal_atomic_percent": {"Ca": 3.69, "O": 66.44, "P": 6.04, "Si": 23.83}, "how_its_cells_were_made": "The learned potential PET-MAD-S 1.6 cooled 6 melts of about 100 atoms (starting temperature 3900 to 4400 K) at 85 to 96 K/ps, with its pressure corrected to DFT's, to 45% of their starting temperature, and then to 300 K in a few ps. VASP, in r²SCAN+rVV10 without spin, then relaxed each glass's atoms and volume at 0 K. Springs kept the hot anions from pairing. So fast a quench leaves more disorder than a real glass has, and the composition may really crystallise or unmix.", "cell": "Number 2 of 6. One cell's values scatter about the glass's.", "atoms_in_the_cell": {"Ca": 4, "O": 67, "P": 6, "Si": 24}, "structure": {"method": "A learned potential's quench, last relaxed in r²SCAN+rVV10 by our DFT code.", "cubic_cell_side_angstrom": 11.438, "positions_angstrom": {"Ca": [[1.02, 11.42, 6.69], [0.14, 6.7, 7.63], [10.23, 2.94, 7.79], [1.78, 7.65, 5.04]], "O": [[2.29, 3.17, 10.8], [6.14, 8.0, 1.11], [8.59, 6.15, 4.98], [10.17, 4.11, 4.79], [11.35, 7.47, 1.03], [3.72, 8.87, 0.5], [4.56, 4.31, 9.92], [11.25, 6.01, 9.64], [9.03, 9.26, 9.1], [4.82, 4.94, 0.94], [8.34, 6.89, 8.93], [5.78, 9.51, 3.26], [5.73, 9.35, 10.3], [9.83, 10.56, 7.14], [9.62, 7.97, 7.1], [2.19, 5.98, 6.43], [11.13, 3.35, 10.33], [0.9, 5.14, 1.85], [0.7, 0.95, 10.73], [9.39, 9.4, 4.83], [9.08, 4.47, 9.44], [4.51, 2.28, 0.75], [3.51, 2.26, 8.69], [0.83, 3.25, 3.78], [11.18, 6.63, 5.28], [3.23, 0.03, 0.33], [7.64, 4.58, 3.19], [4.92, 10.85, 8.28], [10.13, 6.0, 2.91], [6.84, 5.4, 10.53], [7.54, 2.08, 3.21], [0.23, 4.43, 7.16], [4.54, 9.99, 5.95], [5.09, 0.44, 3.97], [5.53, 3.39, 2.89], [7.29, 3.29, 1.01], [3.8, 0.86, 6.57], [8.51, 0.78, 5.2], [6.95, 4.86, 7.93], [0.31, 1.41, 8.3], [2.38, 4.61, 8.58], [10.08, 5.2, 0.44], [5.52, 11.31, 1.56], [3.49, 10.36, 2.66], [2.52, 3.19, 6.39], [10.13, 2.01, 3.45], [7.17, 8.62, 7.44], [10.76, 9.44, 2.61], [2.98, 3.65, 2.4], [11.22, 1.97, 5.69], [10.11, 0.07, 9.66], [1.61, 8.05, 2.98], [4.75, 6.9, 10.62], [5.1, 3.23, 6.87], [8.85, 11.18, 2.88], [6.25, 5.05, 5.39], [0.37, 9.27, 6.1], [1.32, 9.8, 1.07], [7.44, 11.04, 9.14], [6.28, 0.49, 6.53], [8.2, 8.67, 2.6], [8.65, 1.1, 7.78], [0.95, 10.57, 8.91], [0.74, 2.57, 1.29], [5.51, 0.56, 10.5], [6.45, 6.95, 3.53], [7.58, 2.9, 6.33]], "P": [[7.04, 3.34, 2.44], [0.19, 0.32, 9.38], [8.4, 8.23, 8.13], [10.96, 2.82, 4.49], [4.97, 10.83, 2.97], [4.92, 11.15, 6.75]], "Si": [[5.95, 10.76, 9.55], [1.82, 4.56, 7.04], [10.45, 4.87, 10.33], [5.09, 8.3, 11.34], [7.75, 5.39, 9.21], [5.26, 5.38, 10.88], [10.97, 5.99, 1.53], [7.2, 5.73, 4.27], [2.89, 10.09, 1.13], [7.71, 1.28, 6.49], [8.98, 10.95, 8.56], [0.58, 8.64, 1.97], [10.11, 5.8, 4.51], [1.38, 3.68, 2.28], [9.32, 9.65, 3.23], [3.74, 2.42, 7.1], [4.42, 3.57, 1.7], [4.69, 0.73, 0.41], [3.17, 3.61, 9.53], [6.64, 8.28, 2.61], [10.21, 9.28, 6.21], [0.84, 2.53, 11.12], [6.45, 4.04, 6.63], [8.75, 1.12, 3.66]]}}, "density": {"method": "The volume that VASP's r²SCAN+rVV10 gave after the learned potential's quench.", "known_error": "It was 4% from the measured density (root mean square) in 45 oxide glasses and dense films.", "g_per_cm3": 2.32}, "thermal_conductivity": {"method": "Calculated by the harmonic theory of Allen and Feldman, in r²SCAN+rVV10 without spin, by our plane-wave PAW DFT code. That relaxed the cell's atoms again at its volume, to 0.003 eV/Å, and found its force constants by perturbation theory, at 500 eV and Γ. They were interpolated to 4×4×4 wavevectors, with the long-ranged forces of the Born charges. A mode's diffusivity sums its couplings to the others by the heat flux, and we gave that sum's delta function a Gaussian's standard deviation of 1.4 meV, which is four spacings of the lower half of the modes. The modes have Bose–Einstein statistics, and the structure is frozen at every temperature. Anharmonicity, the long free paths of sound waves, any electrons' heat and a film's interfaces are left out.", "known_error": "It usually reads low, and it failed its check on films. For about 55 bulk oxide glasses at room temperature, it gave a median 0.8 of the measured value, and 0.65 to 1.1 for eight in ten. About a quarter of those were measured as diffusivities, which we multiplied by our own heat capacities. For 19 oxide and nitride films the median was 0.8 too, but that range was 0.5 to 1.6, and it predicted the changes between one laboratory's films no better than assuming none. In–Zn and In–Ga–Zn oxides read 0.45 to 0.75, and no oxide of Hf or Zr could be checked. Other temperatures are nearly unchecked, and the cold values can be much lower still, as Si₃N₄'s was at 100 K.", "at_300_k_w_per_m_k": 0.752, "along_x_y_and_z_at_300_k_w_per_m_k": [0.735, 0.815, 0.706], "by_temperature_w_per_m_k": {"100 K": 0.395, "150 K": 0.532, "200 K": 0.628, "250 K": 0.698, "300 K": 0.752, "400 K": 0.828, "500 K": 0.877, "600 K": 0.909}}, "dielectric_response": {"method": "Perturbation theory in r²SCAN+rVV10 by our DFT code, on a shifted 2×2×2 mesh, with the ions' part from the harmonic modes at Γ. One soft mode can dominate that part in a cell.", "known_error": "These weren't themselves checked against measurements. In 356 oxide cells both constants were a median 2% above those of a method in VASP, whose static constant erred by about 25% against measured oxides. That one was 1.6 to 1.8 times too high for five of nine films with much La or Zr, and only 0.4 to 0.6 of the four highest measured constants, those of Nb₂O₅, SrTa₂O₆, LaLuO₃ and a bismuth borate.", "electronic_dielectric_constant": 2.22, "static_dielectric_constant": 4.82, "mean_born_charges_e": {"Ca": 2.28, "O": -1.6, "P": 3.34, "Si": 3.25}}, "run_times": ["r²SCAN+rVV10 relaxation, perturbation theory with a field and Allen–Feldman sums in our DFT code (101 atoms): 421 s on 16 vCPUs (AMD EPYC)."]}